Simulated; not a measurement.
{"material": "amorphous Sn₅₅Zn₄₅ oxide", "nominal_atomic_percent": {"O": 60.78, "Sn": 21.57, "Zn": 17.65}, "how_its_cells_were_made": "The learned potential PET-MAD-S 1.6 cooled 6 melts of about 102 atoms (starting temperature 3200 to 3400 K) at 70 to 220 K/ps, with its pressure corrected to DFT's, to 45% of their starting temperature, and then to 300 K in a few ps. VASP, in r²SCAN+rVV10 without spin, then relaxed each glass's atoms and volume at 0 K. Springs kept the hot anions from pairing. So fast a quench leaves more disorder than a real glass has, and the composition may really crystallise or unmix.", "cells": 6, "density": {"method": "The volume that VASP's r²SCAN+rVV10 gave after the learned potential's quench.", "known_error": "It was 4% from the measured density (root mean square) in 45 oxide glasses and dense films.", "g_per_cm3": 6.34}, "thermal_conductivity": {"method": "Calculated by the harmonic theory of Allen and Feldman, in r²SCAN+rVV10 without spin, by our plane-wave PAW DFT code. That relaxed each cell's atoms again at its volume, to 0.003 eV/Å, and found its force constants by perturbation theory, at 500 eV and Γ. They were interpolated to 4×4×4 wavevectors, with the long-ranged forces of the Born charges. A mode's diffusivity sums its couplings to the others by the heat flux, and we gave that sum's delta function a Gaussian's standard deviation of 1 meV, which is four spacings of the lower half of the modes. The modes have Bose–Einstein statistics, and the structure is frozen at every temperature. Anharmonicity, the long free paths of sound waves, any electrons' heat and a film's interfaces are left out.", "known_error": "It usually reads low, and it failed its check on films. For about 55 bulk oxide glasses at room temperature, it gave a median 0.8 of the measured value, and 0.65 to 1.1 for eight in ten. About a quarter of those were measured as diffusivities, which we multiplied by our own heat capacities. For 19 oxide and nitride films the median was 0.8 too, but that range was 0.5 to 1.6, and it predicted the changes between one laboratory's films no better than assuming none. In–Zn and In–Ga–Zn oxides read 0.45 to 0.75, and no oxide of Hf or Zr could be checked. Other temperatures are nearly unchecked, and the cold values can be much lower still, as Si₃N₄'s was at 100 K.", "numerical_tests": "In tests on three to fourteen oxide cells each, other k-points, a higher cutoff or HSE06 moved the value at 300 K by under 2%. Twice the atoms moved Al₂O₃'s by 2%, and SiO₂'s by −1 ± 8%. VASP's force constants, with our own sum, agreed within 3% in two cells.", "cautions": ["Some of these results are doubtful; see the notes after them."], "at_300_k_w_per_m_k": 0.821, "its_standard_error_over_the_cells": 0.02, "by_cell_at_300_k_w_per_m_k": {"1": 0.783, "2": 0.892, "3": 0.815, "4": 0.804, "5": 0.825, "6": 0.807}, "thermal_diffusivity_at_300_k_mm2_per_s": 0.315, "by_temperature_w_per_m_k": {"100 K": 0.454, "150 K": 0.601, "200 K": 0.702, "250 K": 0.772, "300 K": 0.821, "400 K": 0.88, "500 K": 0.913, "600 K": 0.932}, "notes_on_the_results": {"cautions": ["In cell 4, the Bragg reflections are near or over our limit for a glass, so there may be some crystalline order."]}}, "minimum_thermal_conductivity": {"method": "Cahill and Pohl's formula, for comparison, with the speeds of sound from Voigt's averages of VASP's r²SCAN+rVV10 elastic constants. For those a learned potential proposed how the ions follow a strain.", "known_error": "For about 75 oxides and nitrides, the value at 300 K was a median 1.0 times the measured one, and 0.7 to 1.6 for eight in ten. Such cells' Young's moduli average about a fifth under the measured ones, so the speeds are probably a tenth low.", "longitudinal_and_transverse_speeds_km_per_s": [5.26, 2.63], "at_300_k_w_per_m_k": 0.97, "at_high_temperature_w_per_m_k": 1.1}, "thermodynamics": {"method": "Our harmonic sums over the same r²SCAN+rVV10 modes of our DFT code, at constant volume.", "known_error": "They weren't checked against measurements. They leave out anharmonicity, expansion, the glass transition and the configurational entropy.", "heat_capacity_j_per_g_k": {"100 K": 0.18, "150 K": 0.264, "200 K": 0.329, "250 K": 0.377, "300 K": 0.411, "400 K": 0.455, "500 K": 0.48, "600 K": 0.494}, "vibrational_entropy_at_300_k_j_per_k_and_mole_of_atoms": 21.0, "zero_point_energy_mev_per_atom": 64.6}, "vibrations": {"method": "Our sums over the same harmonic r²SCAN+rVV10 modes and Allen–Feldman diffusivities of our DFT code, with the cells pooled. A participation ratio is 1 where all atoms share a mode's energy equally.", "known_error": "They weren't checked against measurements. In four cells of various glasses, VASP's wavenumbers agreed within about 5 cm⁻¹ (root mean square). So small a cell describes the lowest band poorly, and overstates a localised mode's participation ratio.", "columns": ["per cent of the modes", "their mean diffusivity in mm²/s", "per cent of the conductivity at 300 K", "their mean participation ratio at Γ", "per cent of the infrared intensity at Γ, by the Born charges of every cell"], "by_wavenumber_per_cm": {"0 to 50": [1.5, 0.918, 5.7, 0.16, 0.2], "50 to 100": [8.4, 0.474, 16.2, 0.28, 1.1], "100 to 150": [11.7, 0.405, 18.8, 0.32, 2.3], "150 to 200": [9.9, 0.385, 14.7, 0.37, 4.2], "200 to 250": [9.1, 0.312, 10.6, 0.39, 5.6], "250 to 300": [7.7, 0.231, 6.4, 0.37, 7.4], "300 to 350": [6.6, 0.197, 4.4, 0.31, 9.8], "350 to 400": [5.7, 0.2, 3.6, 0.25, 12.5], "400 to 450": [5.8, 0.236, 4.0, 0.25, 14.8], "450 to 500": [6.5, 0.257, 4.5, 0.26, 12.8], "500 to 550": [6.3, 0.248, 3.9, 0.26, 8.4], "550 to 600": [5.7, 0.228, 2.9, 0.23, 6.6], "600 to 650": [5.4, 0.199, 2.2, 0.2, 5.3], "650 to 700": [4.6, 0.16, 1.4, 0.15, 4.9], "700 to 750": [3.4, 0.091, 0.5, 0.09, 2.6], "750 to 800": [1.5, 0.037, 0.1, 0.04, 1.2], "800 to 850": [0.2, 0.009, 0.0, 0.02, 0.2]}}, "dielectric_response": {"method": "Perturbation theory in r²SCAN+rVV10 by our DFT code, on a shifted 2×2×2 mesh, with the ions' part from the harmonic modes at Γ. One soft mode can dominate that part in a cell, so these are medians over every cell.", "known_error": "These weren't themselves checked against measurements. In 356 oxide cells both constants were a median 2% above those of a method in VASP, whose static constant erred by about 25% against measured oxides. That one was 1.6 to 1.8 times too high for five of nine films with much La or Zr, and only 0.4 to 0.6 of the four highest measured constants, those of Nb₂O₅, SrTa₂O₆, LaLuO₃ and a bismuth borate.", "electronic_dielectric_constant": 4.33, "static_dielectric_constant": 15.1, "mean_born_charges_e": {"O": -2.08, "Sn": 4.03, "Zn": 2.23}}, "notes_on_the_results": {"remarks": ["1 of the 6 melts showed Bragg peaks at first, and ended amorphous only when cooled again, faster."]}, "run_times": ["r²SCAN+rVV10 relaxation, perturbation theory with a field and Allen–Feldman sums in our DFT code, 6 runs (102 atoms): 620 to 784 s each on 16 vCPUs (AMD EPYC)."]}